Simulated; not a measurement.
{"material": "amorphous Si₃₆As₂₄Te₄₀", "family": "selector and phase-change alloys", "design": {"base": "Te", "second": "As", "second_percent": 24, "third": "Si", "third_percent": 36, "fourth": null, "fourth_percent": 0}, "nominal_atomic_percent": {"As": 24.0, "Si": 36.0, "Te": 40.0}, "method": "One cell of this glass, which learned potentials quenched from the melt and DFT then relaxed. One cell's values scatter about the glass's. The melts were cooled under a load, which was chosen to bring six trial glasses near their measured densities. So fast a quench leaves more disorder than a real glass has, and the composition may really crystallise or unmix. VASP then calculated the cells in r²SCAN+rVV10 at one k-point, without spin. A cell counts as relaxed if no force is over 0.15 eV/Å. A learned potential proposes how the ions follow a strain or a field, and directions in which it slides are pinned. That can leave one cell's modulus a fifth too high. The moduli are Voigt's averages, an upper bound. Neighbours are counted within 0.4 Å of the sum of their covalent radii but not across four-membered rings, and their means are over the atoms. The mean bond length averages each kind of bond's median. The formation energy is from the elements' crystals and molecules, whose runs had their own cutoff and k-meshes, with no correction. The electrons' responses are plain r²SCAN's. The spectrum is of independent electrons on a finer mesh, with the empty bands raised by HSE06's shift. Tauc's line is fitted where α is 100,000 to 400,000 per cm. The index is at 1550 nm, from that spectrum alone. The index leaves out the defects' absorption, below the Tauc gap or under 0.25 eV in r²SCAN. A nearly gapless cell's index can be a fifth from the others'.", "check_against_measurements": {"summary": "Against measurements on chalcogenide films and glasses, this method's mean error, and its root-mean-square error in a change, were: density 3% low and 4% (32 cases, and 1 with no value); Young's modulus 14% low and 20% (32 cases); index 7% high and 11% (18 cases); dielectric constant κ 4% high and 24% (8 cases, and 2 with no value); Tauc gap 22% low and 29% (27 cases). Over amorphous materials of all sorts, they were 1% high and 2% for 50 bond lengths, and 1% high and 13% for 53 coordination numbers. Between like materials the Tauc gap did no better than predicting no change. There were too few cases to judge dielectric constant κ. No formation energy or thermal conductivity was compared.", "properties": {"density": {"bar": "met", "least_change_taken_as_resolved": "10%"}, "Young's modulus": {"bar": "missed, with an error in a change of 20%, against a bar of 13% and 44% for predicting no change", "least_change_taken_as_resolved": "22%"}, "refractive index": {"bar": "missed, with an error in a change of 11%, against a bar of 3.5% and 22% for predicting no change", "least_change_taken_as_resolved": "13%"}, "mean bond length": {"bar": "missed, with an error in a change of 2.7% among films, against a bar of 2% and 22% for predicting no change", "least_change_taken_as_resolved": "4%"}, "mean coordination number": {"bar": "missed, with an error in a change of 13% (15% among films), against a bar of 10% and 69% for predicting no change", "least_change_taken_as_resolved": "17%"}}, "failed": {"Tauc gap, between like materials": "an error in a change of 29%, against a bar of 9% and 24% for predicting no change"}}, "atoms_in_the_cell": {"As": 24, "Si": 36, "Te": 40}, "density_g_per_cm3": 4.237, "youngs_modulus_gpa": 26.452, "mean_coordination": 2.96, "mean_bond_length_angstrom": 2.484, "formation_energy_ev_per_atom": 0.051, "static_dielectric_constant": 12.988, "refractive_index": 3.25, "tauc_gap_ev": 0.921, "bulk_modulus_gpa": 18.925, "shear_modulus_gpa": 10.438, "electronic_dielectric_constant": 10.036, "hse06_gap_between_levels_at_gamma_ev": 0.615, "failures": [], "structure_from_the_learned_potential": {"cubic_cell_side_angstrom": 14.527, "positions_angstrom": {"As": [[12.489, 0.964, 7.772], [1.138, 5.187, 9.187], [3.484, 4.755, 6.27], [12.905, 7.756, 13.629], [5.827, 6.736, 14.037], [2.934, 1.684, 11.741], [7.28, 4.095, 6.932], [4.355, 6.723, 7.53], [2.425, 8.419, 14.466], [13.761, 0.7, 12.786], [10.519, 6.014, 8.776], [2.812, 13.285, 13.723], [8.482, 4.471, 0.229], [4.037, 5.359, 13.164], [10.385, 13.912, 3.308], [12.199, 4.217, 8.608], [13.687, 12.061, 3.46], [6.992, 12.647, 13.846], [9.665, 12.897, 7.021], [13.694, 13.225, 1.244], [1.505, 1.796, 7.778], [8.927, 2.722, 1.883], [4.128, 9.714, 9.17], [1.391, 11.581, 12.685]], "Si": [[1.402, 0.707, 3.27], [4.453, 6.667, 11.293], [2.945, 6.695, 9.468], [13.445, 7.062, 1.347], [4.458, 9.027, 11.393], [10.847, 2.711, 7.385], [2.76, 3.684, 8.288], [10.62, 10.869, 7.926], [8.234, 1.086, 0.299], [9.19, 5.466, 6.848], [3.062, 0.375, 6.664], [4.484, 7.921, 1.011], [3.904, 14.037, 11.745], [12.047, 2.82, 10.507], [11.942, 13.457, 6.665], [3.284, 10.138, 13.104], [6.234, 14.128, 12.126], [12.509, 13.878, 4.427], [11.287, 12.936, 1.262], [3.937, 6.768, 2.987], [1.504, 10.022, 1.442], [1.652, 6.243, 3.121], [1.284, 1.172, 10.043], [9.654, 6.39, 1.114], [5.841, 12.924, 8.532], [5.961, 5.249, 8.552], [10.275, 9.009, 6.555], [5.442, 10.864, 13.885], [14.504, 11.227, 0.117], [9.444, 12.151, 4.752], [12.605, 10.112, 13.797], [6.679, 5.549, 1.356], [1.306, 12.952, 3.834], [1.538, 0.766, 13.505], [11.981, 1.89, 13.997], [14.216, 2.418, 11.161]], "Te": [[5.015, 4.442, 2.866], [8.114, 7.714, 6.512], [1.05, 5.318, 5.412], [12.608, 10.983, 11.414], [11.499, 6.564, 2.806], [7.08, 1.936, 12.74], [1.674, 8.886, 9.46], [12.134, 7.464, 7.274], [0.755, 4.658, 11.752], [4.148, 8.428, 4.744], [13.076, 11.377, 7.561], [10.561, 3.997, 5.245], [0.465, 5.087, 1.168], [3.481, 1.462, 4.44], [6.787, 9.807, 12.019], [3.055, 11.628, 2.609], [8.587, 2.335, 8.505], [1.823, 12.722, 6.314], [2.204, 1.901, 1.143], [10.318, 14.348, 13.803], [6.926, 6.564, 10.43], [3.567, 12.446, 9.629], [4.732, 3.442, 9.831], [7.959, 7.21, 2.757], [5.905, 9.929, 1.616], [6.912, 12.307, 4.54], [10.511, 10.626, 0.591], [7.66, 13.334, 10.193], [0.256, 8.493, 3.149], [10.161, 10.159, 10.323], [11.552, 2.589, 1.84], [6.632, 14.105, 1.481], [10.554, 9.923, 4.223], [13.832, 1.544, 4.437], [6.334, 10.998, 6.929], [10.277, 7.481, 13.442], [5.494, 0.536, 7.311], [11.09, 0.534, 9.957], [11.055, 3.77, 12.593], [0.269, 13.504, 10.104]]}}, "structure_relaxed_by_dft": {"cubic_cell_side_angstrom": 14.583, "positions_angstrom": {"As": [[12.599, 0.969, 7.705], [1.146, 5.194, 9.172], [3.531, 4.698, 6.282], [12.976, 7.844, 13.622], [5.86, 6.821, 14.129], [2.886, 1.62, 11.772], [7.288, 4.058, 7.019], [4.411, 6.679, 7.506], [2.409, 8.44, 14.512], [13.798, 0.72, 12.835], [10.58, 5.997, 8.771], [2.775, 13.332, 13.829], [8.514, 4.482, 0.299], [4.025, 5.521, 13.181], [10.401, 13.957, 3.311], [12.273, 4.199, 8.538], [13.741, 12.132, 3.472], [7.002, 12.645, 13.985], [9.753, 12.926, 7.058], [13.743, 13.269, 1.248], [1.545, 1.747, 7.843], [9.05, 2.713, 1.922], [3.994, 9.955, 9.251], [1.357, 11.654, 12.751]], "Si": [[1.361, 0.776, 3.3], [4.438, 6.8, 11.3], [2.968, 6.715, 9.442], [13.579, 7.157, 1.29], [4.424, 9.161, 11.425], [10.886, 2.672, 7.318], [2.778, 3.674, 8.31], [10.675, 10.878, 7.955], [8.315, 1.039, 0.365], [9.182, 5.443, 6.885], [3.126, 0.372, 6.703], [4.459, 7.947, 1.048], [3.922, 14.06, 11.831], [12.097, 2.805, 10.438], [12.022, 13.485, 6.656], [3.248, 10.197, 13.181], [6.228, 14.176, 12.309], [12.544, 13.938, 4.422], [11.328, 12.958, 1.289], [3.884, 6.839, 3.05], [1.529, 10.049, 1.461], [1.645, 6.173, 3.132], [1.225, 1.06, 10.087], [9.78, 6.38, 1.121], [5.99, 13.081, 8.638], [5.984, 5.23, 8.639], [10.288, 9.018, 6.577], [5.387, 10.933, 14.003], [14.557, 11.267, 0.147], [9.552, 12.18, 4.787], [12.647, 10.195, 13.838], [6.732, 5.654, 1.397], [1.293, 13.066, 3.813], [1.493, 0.791, 13.614], [11.95, 1.864, 13.908], [14.242, 2.398, 11.175]], "Te": [[5.161, 4.617, 3.074], [8.135, 7.706, 6.537], [1.061, 5.213, 5.432], [12.539, 11.271, 11.53], [11.653, 6.572, 2.76], [6.908, 1.949, 13.043], [1.618, 8.89, 9.391], [12.152, 7.43, 7.199], [0.875, 4.567, 11.75], [3.742, 8.586, 4.754], [13.13, 11.387, 7.544], [10.513, 4.004, 5.203], [0.481, 5.129, 1.078], [3.48, 1.477, 4.464], [6.741, 9.931, 12.087], [3.04, 11.746, 2.595], [8.659, 2.304, 8.532], [1.897, 12.766, 6.274], [2.201, 1.962, 1.172], [10.328, 14.337, 13.831], [6.917, 6.628, 10.491], [3.592, 12.72, 9.618], [4.7, 3.444, 9.918], [8.107, 7.362, 2.67], [5.789, 9.997, 1.702], [7.002, 12.176, 4.638], [10.569, 10.639, 0.666], [7.736, 13.577, 10.373], [0.376, 8.459, 3.2], [10.221, 10.136, 10.341], [11.673, 2.56, 1.714], [6.815, 14.058, 1.631], [10.664, 9.955, 4.262], [13.824, 1.577, 4.481], [6.625, 11.08, 7.157], [10.375, 7.43, 13.454], [5.621, 0.532, 7.228], [11.197, 0.495, 9.87], [10.911, 3.657, 12.469], [0.336, 13.372, 10.021]]}}, "run_times": ["melt and quench on a learned NEP in LAMMPS, and an anneal on PET-MAD-S 1.6, 6 runs (100 atoms): 1,244 to 1,282 s each on 4 vCPUs (AMD EPYC).", "r²SCAN+rVV10 relaxation in VASP, 6 runs (100 atoms): 440 to 1,298 s each on 16 vCPUs (AMD EPYC, Intel Xeon).", "r²SCAN response to a field in VASP, 4 runs (100 atoms): 1,443 to 2,511 s each on 16 vCPUs (AMD EPYC, Intel Xeon).", "r²SCAN+rVV10 force constants in VASP, 4 runs (100 atoms): 415 to 623 s each on 16 vCPUs (AMD EPYC).", "r²SCAN+rVV10 elastic constants in VASP, 6 runs (100 atoms): 629 to 1,139 s each on 16 vCPUs (AMD EPYC, Intel Xeon).", "HSE06 levels in VASP, 4 runs (100 atoms): 134 to 195 s each on 16 vCPUs (AMD EPYC).", "r²SCAN optical spectrum in VASP, 4 runs (100 atoms): 421 to 672 s each on 16 vCPUs (AMD EPYC, Intel Xeon)."]}